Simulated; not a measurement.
{"formula": "Bi2Sn2Te2S3", "space_group": "P-3m1", "property": "one free layer's structure and bands, and the energy to peel it off the crystal", "method": {"name": "r²SCAN+rVV10, with HSE06 for the gap that is marked so", "program": "dft", "known_error": "In our tests its exfoliation energies lay within the wide scatter of measurements for three crystals and 35% under the one measurement for a fourth, the gaps of 11 monolayers were on average a fifth narrower than tunnelling spectra give on a substrate (which itself narrows them), and the ionisation energies of three dichalcogenides were within 0.15 eV of the usual values on a substrate, so that with the narrow gaps their affinities came out 0.4 to 0.6 eV too large, while wide-gap BN's ionisation energy was 1.5 eV too small. Those tests were all without HSE06."}, "notes": ["Here k is in the reciprocal vectors of the layer's cell.", "The layer's other figures leave out spin–orbit coupling.", "The shortest contact between the crystal's layers is Te–Te.", "The layer was relaxed with about 14 Å of vacuum between its images, keeping its symmetry, and wasn't tested for distortions or unstable vibrations. Its cell is converged to about 0.3% by its stress, with any steps made between relaxations in fixed cells.", "The space group and the ground state are the bulk crystal's, as are the sizes of the errors in the later notes, though their warnings about the method hold for the layer too.", "The remaining notes are on the crystal's structure and ground state.", "The ground state's two gaps alone don't show whether spin–orbit coupling has inverted the bands.", "Without spin–orbit coupling, the gap in r²SCAN+rVV10 of a compound of Pb, Bi or Po can be far wider than the real one, as it is in PbTe and Bi₂Te₃.", "With spin–orbit coupling a gap in r²SCAN+rVV10 is usually too narrow, unless the bands are inverted, so it needn't be nearer the real one than the gap without."], "caution": "Some of these results are doubtful; see the notes after them.", "structure": {"free_layer": {"layer_group_in_its_standard_setting": "p-3m1", "cell": {"a": 4.193, "b": 4.193, "gamma": 120.0}, "columns": ["element", "x", "y", "height_Å"], "atoms": [["Bi", 0.0, 0.0, -5.022], ["Bi", 0.0, 0.0, 5.022], ["Sn", 0.3333, 0.6667, -1.631], ["Sn", 0.6667, 0.3333, 1.631], ["Te", 0.3333, 0.6667, -6.818], ["Te", 0.6667, 0.3333, 6.818], ["S", 0.6667, 0.3333, -3.228], ["S", 0.0, 0.0, 0.0], ["S", 0.3333, 0.6667, 3.228]], "relaxed_in": "r²SCAN+rVV10"}, "bulk_crystal": {"cell": {"a": 4.193, "c": 16.81}, "sites": [["Bi", "2c", 0, 0, 0.2983], ["Sn", "2d", "1/3", "2/3", 0.0969], ["Te", "2d", "1/3", "2/3", 0.4055], ["S", "1a", 0, 0, 0], ["S", "2d", "1/3", "2/3", 0.8081]], "relaxed_in": "r²SCAN+rVV10", "starting_structure": "a calculated one, made by putting other elements into a structure from the Materials Project or the Crystallography Open Database and relaxing it with the learned potential PET-OMat"}}, "values": {"exfoliation_energy_meV_per_Å2": 19.0, "exfoliation_energy_meV_per_atom": 32, "layer_band_gap_eV": 0.54, "layer_gap_is_direct": null, "layer_least_direct_gap_eV": 0.6, "layer_least_direct_gap_at": "Γ", "layer_band_gap_hse06_eV": 0.76, "layer_band_gap_with_spin_orbit_eV": 0.18, "layer_ionisation_energy_eV": 5.04, "layer_electron_affinity_eV": 4.5, "layer_magnetic_order": "none", "layer_thickness_between_outermost_nuclei_Å": 13.64, "layer_strain_when_freed_percent": 0.0, "layer_spacing_in_the_crystal_Å": 16.81, "shortest_contact_between_layers_Å": 3.99}, "ground_state": {"method": "r²SCAN+rVV10", "program": "dft", "energy_above_hull_meV_per_atom": 45, "magnetic_order": "none"}, "notes_on_the_results": {"notes": ["The layer's gap comes out indirect, with its valence top at a point near k = (0.35, 0.03) and its conduction bottom at Γ, but by under 0.1 eV, too little for the method to settle.", "In HSE06, by the DFT code, at the same positions and without spin–orbit coupling, the layer's gap is 0.76 eV, direct or nearly so. The crystal's gap in HSE06 is 0.41 eV.", "In the DFT code's r²SCAN+rVV10, the layer's gap is 0.18 eV with spin–orbit coupling and 0.54 eV without. The gaps alone don't show whether it has inverted the bands.", "The remaining notes are on the crystal's structure and ground state.", "The crystal's relaxation moved far from the starting structure."]}, "run_times": {"this_property": ["r²SCAN+rVV10 single point, 7 runs (9 atoms): from 11 s (64 k-points, cell with vacuum) to 22 s (192 k-points) on 4 vCPUs (AMD EPYC), summing to 1.9 min.", "r²SCAN+rVV10 single point (9 atoms, 192 k-points): 13 s on 16 vCPUs (AMD EPYC).", "r²SCAN+rVV10 relaxation in a fixed cell, 2 runs (9 atoms, 64 k-points, cell with vacuum): 9 s (4 steps) and 9 s (6 steps) on 16 vCPUs (AMD EPYC).", "r²SCAN+rVV10 single point with band energies, 2 runs (9 atoms, 64 k-points, bands at 53 k-points, cell with vacuum): 10 to 14 s each on 16 vCPUs (AMD EPYC).", "r²SCAN+rVV10 single point with band energies, 4 runs (9 atoms, 64 k-points, cell with vacuum): from 15 s to 17 s (both of those: bands at 21 k-points) on 4 vCPUs (AMD EPYC), summing to 65 s.", "HSE06 single point with band energies, 3 runs (9 atoms): from 30 s to 35 s (both of those: 98 k-points, bands at 4 k-points) on 16 vCPUs (AMD EPYC), summing to 98 s.", "r²SCAN+rVV10+SOC single point with band energies, 2 runs (9 atoms, 36 k-points, cell with vacuum): 11 s (bands at 11 k-points) and 17 s (with a search for the band edges over many further k-points) on 16 vCPUs (AMD EPYC).", "Together these used 60 vCPU-minutes."]}}